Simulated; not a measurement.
{"material": "amorphous SiO₂/largely crystalline HfO₂ with an oxide layer of 75% Ta and 25% Mg", "family": "dipole layers between amorphous silica and largely crystalline hafnia", "design": {"dopant": "Mg", "codopant": "Ta", "share": 75}, "added_cations_1e14_per_cm2": {"Mg": 1.81, "Ta": 5.44}, "method": "Learned potentials made this structure. NEP89 quenched the two films, and PET-MAD relaxed them, and then, with every mass set to 25 u, melted the middle of the stack at 5000 K, held it at 3200 K for 4.5 ps, cooled it to 1400 K in 9 ps and then to 100 K, and relaxed it. r²SCAN at 500 eV (PAW, Γ point, dipole correction) then relaxed it for up to 12 steps, towards 0.12 eV/Å. Atoms tagged 0 stayed where the potentials put them, and those tagged 2 moved as one body. The undoped stacks' and crystalline oxides' values were calculated beforehand in the DFT code, with the same PAW files. A threshold shift is the vacuum step of a blank, which is the same stack with a layer of HfO₂, less this stack's.", "check_against_measurements": "This method missed its check: for six elements, differences between mean shifts were 0.32 V off, where 0.25 was allowed and predicting no change gives 0.44. That supports a large change's direction, and not its size. The other quantities are unchecked.", "limits": "There is no silicon channel, gate metal or fixed charge, and the layer was put at the interface by hand. The potentials have no explicit long-range electrostatics. PET-MAD's energies favour large dipoles more than r²SCAN's do, so it probably exaggerates differences between layers. The slab's free faces can set its gap. The melt's height is fixed by an assumed volume for each oxide, which the added thickness mostly repeats.", "note": "This is one small glass. Its step scatters from glass to glass by 0.6 to 1.2 V, depending on the layer, so only the mean of many is a prediction. A state's shares are as the DFT code divides it among the atoms, and another division would give other shares.", "zero_of_the_shifts": "The blank only adds HfO₂ to HfO₂, which should shift nothing, yet its vacuum step lies 0.26 ± 0.05 V from that of the stack with no layer, for an unknown cause. So the zero of these shifts is unsure by about that much, and those from the blank were mostly more negative than the measured ones. This layer's mean shift is negative from the blank and positive from the stack with no layer, so the calculation doesn't show which way it moves a threshold.", "threshold_shift_of_all_cells_V": {"mean": -0.148, "standard_error": 0.067, "cells": 127, "mean_from_the_stack_with_no_layer": 0.116}, "r2SCAN": {"vacuum_step_hafnia_less_silica_eV": -0.75, "slab_gap_eV": 3.923, "highest_filled_state_shares": {"O": 0.94, "Si": 0.04, "Hf": 0.0, "Mg": 0.01, "Ta": 0.0}, "lowest_empty_state_shares": {"O": 0.35, "Si": 0.01, "Hf": 0.06, "Mg": 0.0, "Ta": 0.59}, "threshold_shift_V": -0.794, "largest_force_left_eV_per_angstrom": 0.091, "dopants": {"Mg": {"effective_coordination_number": 4.0, "oxygen_bond_angstrom": 2.021, "share_of_its_oxygens_on_Si": 0.62, "share_of_its_oxygens_on_Hf": 0.0}, "Ta": {"effective_coordination_number": 4.66, "oxygen_bond_angstrom": 1.914, "share_of_its_oxygens_on_Si": 0.29, "share_of_its_oxygens_on_Hf": 0.46}}, "Si_O_Si_bridges": 40, "oxygens_on_one_Si": 16, "O_O_bonds": 0}, "structure_from_the_learned_potentials": {"cell_angstrom": [10.5, 10.5, 29.0], "elements": "O Si Si Si O O O Si O O O O O O O Si O O Si Si O O Si O O Si O O Si O Si O Si O Si O O O Si O O O O O Si Si O O O Si O O O O Si O O Si O O O O O Si O Si O Si Si Si O O O O O Hf O Hf O O Hf Hf Hf Hf Hf O O O Hf O O O O Hf O Hf O O O O O O O O O O O O O Hf O Hf Hf O Hf Hf O O O O Hf Hf O O O Hf O O Hf O Hf Hf Hf O O O Hf O O O O Hf O O O O O O Mg Ta Ta Ta O O O O O Ta O Ta O O O O O Mg O Ta O", "tags": "1110101001101010110001001000111010000111111011110110101010000101001110101111211111112121212222212212122212221221222111112111222111222211221221211111111111111111111111111", "positions_angstrom": [[2.766, 1.567, 14.764], [6.294, 9.778, 10.128], [0.196, 6.281, 11.852], [6.634, 8.382, 7.294], [1.072, 10.202, 19.737], [3.826, 2.789, 8.609], [8.51, 9.483, 13.052], [9.465, 2.589, 8.062], [0.504, 2.255, 7.598], [9.688, 8.241, 15.107], [0.739, 6.662, 10.37], [0.215, 10.23, 7.556], [6.144, 8.54, 11.243], [9.564, 5.928, 5.875], [7.982, 1.606, 12.993], [0.152, 10.073, 5.92], [0.853, 2.86, 11.786], [6.872, 5.801, 11.114], [8.408, 1.641, 5.625], [4.251, 2.934, 7.07], [5.741, 6.997, 7.296], [7.512, 0.136, 10.814], [5.97, 5.375, 7.217], [7.142, 5.053, 6.153], [4.921, 10.445, 9.831], [5.689, 0.572, 5.887], [8.088, 7.968, 6.751], [10.138, 7.206, 8.185], [0.156, 1.816, 10.77], [9.267, 3.432, 14.466], [5.817, 5.064, 10.125], [8.391, 1.663, 7.26], [3.831, 2.968, 10.228], [6.766, 9.087, 8.736], [2.854, 0.858, 5.933], [1.548, 0.157, 5.261], [4.211, 0.313, 5.217], [1.271, 0.989, 9.803], [0.791, 7.698, 9.193], [4.786, 6.424, 13.037], [5.266, 3.65, 10.663], [10.394, 7.651, 12.646], [1.818, 8.829, 9.151], [4.683, 4.481, 6.77], [0.253, 8.734, 16.255], [7.844, 2.939, 13.88], [3.288, 8.621, 11.51], [9.562, 2.41, 9.692], [3.076, 2.492, 6.008], [1.304, 1.186, 18.982], [1.34, 5.39, 12.51], [6.43, 4.784, 8.653], [2.694, 4.114, 10.552], [9.149, 4.119, 7.666], [9.126, 8.084, 13.584], [2.651, 0.53, 7.543], [7.346, 4.204, 13.004], [9.586, 7.378, 6.652], [9.504, 0.503, 5.227], [8.792, 3.213, 5.226], [6.974, 1.133, 5.037], [3.496, 1.703, 11.175], [6.045, 9.573, 6.382], [7.882, 5.579, 12.367], [5.433, 1.809, 6.924], [8.686, 4.574, 6.172], [9.956, 0.64, 11.621], [8.437, 0.322, 12.128], [2.054, 4.003, 12.051], [1.196, 0.878, 8.177], [2.87, 7.191, 14.626], [10.424, 8.464, 5.754], [6.499, 0.124, 18.188], [4.911, 5.152, 20.033], [10.15, 1.651, 18.917], [8.085, 6.359, 18.134], [10.103, 1.198, 22.148], [3.15, 4.074, 19.837], [4.802, 7.835, 20.246], [8.373, 5.019, 19.562], [4.904, 1.368, 18.726], [10.052, 3.519, 19.799], [9.963, 8.877, 19.798], [6.638, 9.187, 19.779], [6.603, 4.977, 23.537], [1.247, 4.915, 20.194], [4.854, 8.929, 23.901], [8.255, 2.665, 20.375], [4.854, 7.561, 22.431], [8.699, 5.479, 16.429], [3.099, 3.726, 21.951], [6.603, 6.444, 22.142], [10.106, 3.726, 21.954], [10.102, 4.975, 23.54], [3.101, 1.197, 22.146], [8.493, 0.651, 17.693], [4.85, 3.679, 23.901], [1.356, 8.925, 23.903], [6.258, 5.222, 17.911], [10.102, 6.445, 22.146], [6.607, 7.77, 18.272], [1.355, 3.678, 23.913], [1.352, 0.868, 23.963], [8.353, 0.872, 23.962], [3.566, 3.064, 18.117], [8.349, 6.123, 23.96], [6.61, 3.724, 21.954], [4.854, 0.87, 23.955], [4.879, 2.608, 20.334], [4.853, 2.311, 22.43], [6.61, 8.974, 21.948], [5.765, 3.712, 16.503], [1.352, 7.56, 22.428], [1.352, 6.122, 23.961], [8.354, 7.562, 22.429], [1.111, 6.272, 18.702], [1.58, 9.511, 15.673], [4.347, 6.74, 16.438], [1.471, 1.508, 17.344], [1.388, 7.745, 20.18], [10.103, 10.222, 23.534], [3.119, 9.336, 19.866], [4.792, 1.681, 16.529], [2.992, 5.675, 18.46], [3.105, 6.446, 22.146], [6.605, 10.225, 23.533], [10.105, 8.974, 21.947], [1.545, 2.429, 20.146], [6.633, 3.935, 19.843], [8.235, 7.817, 20.371], [1.352, 2.313, 22.437], [8.355, 2.315, 22.435], [3.102, 10.222, 23.533], [8.358, 3.68, 23.912], [8.474, 10.198, 19.558], [8.891, 2.541, 16.968], [3.102, 4.974, 23.538], [6.606, 1.196, 22.143], [9.354, 5.4, 11.708], [4.855, 6.122, 23.964], [8.356, 8.928, 23.904], [4.793, 6.652, 18.549], [3.102, 8.974, 21.946], [4.942, 10.32, 20.124], [6.76, 2.653, 15.088], [5.367, 0.771, 13.685], [3.447, 8.402, 18.092], [1.163, 3.77, 15.767], [3.112, 10.269, 10.337], [4.207, 5.705, 14.744], [5.786, 0.456, 15.405], [2.564, 2.565, 16.237], [4.625, 6.21, 10.059], [9.822, 7.297, 18.509], [3.86, 4.082, 15.774], [5.952, 5.258, 15.149], [6.457, 2.741, 18.229], [4.658, 7.468, 11.496], [8.02, 6.877, 13.369], [3.086, 8.35, 16.094], [7.59, 0.171, 15.854], [1.2, 7.493, 16.884], [3.21, 3.807, 13.159], [2.996, 0.649, 18.93], [0.056, 4.549, 18.045], [3.82, 1.876, 13.125], [4.585, 9.477, 15.718], [9.8, 3.945, 16.237], [9.922, 9.652, 17.349]]}, "structure_after_r2SCAN": {"cell_angstrom": [10.5, 10.5, 29.0], "elements": "O Si Si Si O O O Si O O O O O O O Si O O Si Si O O Si O O Si O O Si O Si O Si O Si O O O Si O O O O O Si Si O O O Si O O O O Si O O Si O O O O O Si O Si O Si Si Si O O O O O Hf O Hf O O Hf Hf Hf Hf Hf O O O Hf O O O O Hf O Hf O O O O O O O O O O O O O Hf O Hf Hf O Hf Hf O O O O Hf Hf O O O Hf O O Hf O Hf Hf Hf O O O Hf O O O O Hf O O O O O O Mg Ta Ta Ta O O O O O Ta O Ta O O O O O Mg O Ta O", "tags": "1110101001101010110001001000111010000111111011110110101010000101001110101111211111112121212222212212122212221221222111112111222111222211221221211111111111111111111111111", "positions_angstrom": [[2.203, 1.331, 14.614], [6.123, 9.635, 10.117], [-0.05, 6.153, 11.926], [6.634, 8.382, 7.294], [0.462, 9.66, 19.684], [3.826, 2.789, 8.609], [8.314, 9.322, 12.995], [9.465, 2.589, 8.062], [0.504, 2.255, 7.598], [9.164, 7.987, 15.172], [0.449, 6.708, 10.486], [0.215, 10.23, 7.556], [5.971, 8.397, 11.219], [9.564, 5.928, 5.875], [7.638, 1.406, 12.901], [0.152, 10.073, 5.92], [0.738, 2.678, 11.813], [6.672, 5.745, 11.121], [8.408, 1.641, 5.625], [4.251, 2.934, 7.07], [5.741, 6.997, 7.296], [7.317, 0.016, 10.777], [5.97, 5.375, 7.217], [7.142, 5.053, 6.153], [4.729, 10.236, 9.758], [5.689, 0.572, 5.887], [8.088, 7.968, 6.751], [10.138, 7.206, 8.185], [0.015, 1.682, 10.765], [8.864, 3.109, 14.44], [5.687, 4.996, 10.082], [8.391, 1.663, 7.26], [3.766, 2.867, 10.236], [6.766, 9.087, 8.736], [2.854, 0.858, 5.933], [1.548, 0.157, 5.261], [4.211, 0.313, 5.217], [1.176, 0.919, 9.808], [0.685, 7.676, 9.286], [4.47, 6.207, 13.028], [5.183, 3.577, 10.65], [10.143, 7.441, 12.825], [1.727, 8.79, 9.245], [4.683, 4.481, 6.77], [-0.25, 8.319, 16.338], [7.435, 2.705, 13.811], [3.132, 8.428, 11.53], [9.5, 2.378, 9.683], [3.076, 2.492, 6.008], [0.696, 0.629, 18.855], [1.138, 5.228, 12.437], [6.43, 4.784, 8.653], [2.582, 3.972, 10.561], [9.149, 4.119, 7.666], [8.793, 7.906, 13.611], [2.651, 0.53, 7.543], [7.047, 4.032, 12.954], [9.586, 7.378, 6.652], [9.504, 0.503, 5.227], [8.792, 3.213, 5.226], [6.974, 1.133, 5.037], [3.429, 1.597, 11.172], [6.045, 9.573, 6.382], [7.629, 5.414, 12.387], [5.433, 1.809, 6.924], [8.686, 4.574, 6.172], [9.749, 0.528, 11.579], [8.231, 0.168, 12.085], [1.872, 3.861, 12.015], [1.196, 0.878, 8.177], [2.388, 6.746, 14.502], [10.424, 8.464, 5.754], [5.858, -0.437, 18.124], [4.275, 4.552, 19.978], [9.534, 1.069, 18.846], [7.455, 5.875, 18.242], [9.445, 0.556, 22.058], [2.508, 3.487, 19.777], [4.148, 7.243, 20.188], [7.754, 4.42, 19.565], [4.251, 0.8, 18.616], [9.406, 2.937, 19.748], [9.343, 8.352, 19.7], [5.964, 8.623, 19.709], [5.945, 4.335, 23.447], [0.62, 4.357, 20.185], [4.196, 8.287, 23.812], [7.606, 2.024, 20.267], [4.197, 6.919, 22.341], [8.102, 4.989, 16.503], [2.441, 3.084, 21.861], [5.945, 5.803, 22.052], [9.448, 3.084, 21.864], [9.445, 4.333, 23.45], [2.443, 0.555, 22.056], [7.856, 0.195, 17.723], [4.192, 3.038, 23.812], [0.698, 8.284, 23.813], [5.674, 4.678, 17.897], [9.444, 5.803, 22.057], [5.932, 7.228, 18.211], [0.697, 3.037, 23.824], [0.694, 0.226, 23.874], [7.695, 0.23, 23.872], [2.948, 2.498, 18.039], [7.691, 5.482, 23.871], [5.952, 3.082, 21.864], [4.196, 0.228, 23.866], [4.232, 1.998, 20.242], [4.196, 1.669, 22.34], [5.952, 8.332, 21.858], [5.286, 3.237, 16.407], [0.694, 6.918, 22.338], [0.694, 5.48, 23.871], [7.696, 6.92, 22.339], [0.504, 5.712, 18.68], [1.087, 9.084, 15.77], [3.69, 6.162, 16.401], [0.841, 1.104, 17.237], [0.755, 7.185, 20.118], [9.445, 9.58, 23.444], [2.476, 8.763, 19.791], [4.3, 1.182, 16.398], [2.355, 5.083, 18.411], [2.447, 5.804, 22.056], [5.947, 9.584, 23.443], [9.447, 8.333, 21.857], [0.932, 1.844, 20.044], [5.994, 3.342, 19.772], [7.581, 7.179, 20.224], [0.694, 1.671, 22.348], [7.697, 1.673, 22.345], [2.444, 9.58, 23.443], [7.7, 3.038, 23.822], [7.806, 9.627, 19.548], [8.26, 2.098, 16.95], [2.444, 4.333, 23.448], [5.949, 0.555, 22.053], [9.128, 5.242, 11.776], [4.197, 5.48, 23.874], [7.698, 8.287, 23.814], [4.15, 6.061, 18.488], [2.444, 8.332, 21.856], [4.27, 9.758, 20.046], [6.297, 2.353, 14.921], [4.892, 0.307, 13.666], [2.877, 7.834, 18.045], [0.635, 3.488, 15.794], [2.965, 10.088, 10.38], [3.716, 5.232, 14.59], [5.255, -0.106, 15.38], [1.964, 2.208, 16.173], [4.46, 6.093, 9.995], [9.239, 6.754, 18.431], [3.396, 3.602, 15.742], [5.435, 4.855, 15.093], [5.844, 2.171, 18.148], [4.499, 7.283, 11.51], [7.684, 6.721, 13.364], [2.551, 7.812, 16.042], [7.072, -0.262, 15.85], [0.64, 6.996, 16.851], [2.998, 3.697, 13.192], [2.353, 0.038, 18.735], [-0.53, 3.994, 18.066], [3.503, 1.624, 13.167], [4.089, 8.907, 15.661], [9.224, 3.506, 16.275], [9.384, 9.173, 17.461]]}, "run_times": ["melt and quench of 2 cells with the learned potential PET-MAD, 64 runs (169 atoms): 2,224 to 4,476 s each on 4 vCPUs (AMD EPYC, Intel Xeon).", "r²SCAN relaxation, 128 runs (169 atoms): 119 to 1,225 s each on 16 vCPUs (AMD EPYC, Intel Xeon).", "HSE06 single point, 4 runs (169 atoms): 440 to 830 s each on 16 vCPUs (AMD EPYC, Intel Xeon)."]}